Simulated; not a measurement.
{"formula": "Na5BiSe4", "space_group": "Immm", "property": "refractive index and optical absorption", "method": {"name": "r²SCAN+rVV10 by independent particles, moved to HSE06's gap, without excitons, local fields, phonons or spin–orbit coupling", "program": "dft", "known_error": "In our tests on 54 crystals with direct gaps over 1.2 eV, it missed the refractive index measured below the gap by 3% on average, while Abbe numbers were about a quarter too high, and absorption near the edge was often only half the measured."}, "notes": ["If p, d or f levels of Bi form a band edge, spin–orbit coupling mixes them, which can shrink the spread between polarisations.", "The onsets share the error of HSE06's gap. In our tests on 56 compounds of Tl, Pb or Bi, HSE06 without spin–orbit coupling missed the measured gap by 0.5 eV on average, and was usually too wide.", "Coordinates of k are in the reciprocal axes of the conventional cell.", "The remaining notes are on the crystal's structure and ground state.", "Without spin–orbit coupling, the gap in r²SCAN+rVV10 of a compound of Pb, Bi or Po can be far wider than the real one, as it is in PbTe and Bi₂Te₃.", "With spin–orbit coupling a gap in r²SCAN+rVV10 is usually too narrow, so it needn't be nearer the real one than the gap without."], "caution": "Some of these results are doubtful; see the notes after them.", "values": {"refractive_index_at_long_wavelengths": 2.47, "electronic_permittivity": 6.12, "refractive_index_at_589_nm": 2.97, "refractive_index_at_589_nm_by_polarisation": {"along a": 2.94, "along b": 3.15, "along c": 2.8}, "birefringence_at_long_wavelengths": 0.093, "birefringence_at_589_nm": 0.347, "abbe_number": null, "onset_of_direct_absorption_at_1_per_μm_eV": 2.11, "onset_above_band_gap_eV": 0.23, "onset_of_direct_absorption_at_10_per_μm_eV": 2.84, "direct_absorption_at_589_nm_per_μm": 0, "efficiency_of_an_ideal_solar_cell_0.5_μm_thick_by_direct_absorption_percent": 17.1}, "structure": {"cell": {"a": 4.394, "b": 7.91, "c": 15.745}, "sites": [["Na", "2a", 0, 0, 0], ["Na", "8l", 0, 0.2276, 0.3243], ["Bi", "2d", 0.5, 0, 0.5], ["Se", "4h", 0, 0.2562, 0.5], ["Se", "4j", 0.5, 0, 0.3052]], "relaxed_in": "r²SCAN+rVV10", "starting_structure": "a calculated one from the Alexandria database"}, "ground_state": {"method": "r²SCAN+rVV10", "program": "dft", "energy_above_hull_meV_per_atom": 67, "magnetic_order": "none"}, "notes_on_the_results": {"notes": ["Every transition is moved up by 0.30 eV, which makes the least direct gap 2.11 eV, as in HSE06. The band gap in HSE06 is 1.88 eV, and without phonons nothing is absorbed between the two.", "The transition across r²SCAN+rVV10's least direct gap, at the zone-boundary point k = (0, 0.5, 0.5), is allowed: its Kane energy 2|p|²/m is 1.15 eV, as a mean over polarisations (0.00 along a, 3.4 along b and 0.03 along c).", "Some polarisation reaches 1 per μm at 2.11 eV, and at 2.70 eV all of them do, a spread of 0.60 eV. By axis, it is first reached at 2.53 eV along a, 2.11 eV along b and 2.70 eV along c.", "Up to 9 eV, the mean ε₂, smoothed by 0.1 eV, has peaks of 16 at 3.7 eV and 4.6 at 7.0 eV.", "The mean index rises by 0.3410 from 656 to 486 nm, for an Abbe number of 5.8, which doesn't count, since the crystal absorbs at or near those wavelengths.", "Sunlight (AM1.5G) offers 17.4 mA/cm² above the band gap of 1.88 eV, of which a film 500 nm thick on a mirror, with no reflection at its front, absorbs 11.8 by direct transitions. With only the radiative loss of a perfect absorber with that gap, a film's efficiency would be 17.1%.", "Spin–orbit coupling, which is left out, narrows the least direct gap by 0.40 eV, and may move the onsets by as much. The absorption at 589 nm could then be much stronger. A solar cell's efficiency could be far from this one."]}, "run_times": {"this_property": ["HSE06 single point with band energies (10 atoms, 48 k-points, bands at 4 k-points): 26 s on 16 vCPUs (Intel Xeon).", "r²SCAN+rVV10 single point with independent-particle optics (10 atoms, 60 k-points, 30-point k-mesh for the optics, 112 bands, k·p interpolation between the k-points): 43 s on 4 vCPUs (AMD EPYC).", "r²SCAN+rVV10 single point with independent-particle optics (10 atoms, 60 k-points, 1 k-point for the optics, 19 empty bands): 21 s on 4 vCPUs (AMD EPYC).", "Together these used 11 vCPU-minutes."]}}